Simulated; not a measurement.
{"material": "amorphous Ba₀.₇Ti₀.₃O₁.₃ on 4H-SiC", "family": "amorphous insulators on GaN and silicon carbide", "design": {"channel": "4H-SiC", "host": "Ba", "guest": "Ti", "share": 0.3, "nitrogen": 0}, "what": "one cell of amorphous Ba₀.₇Ti₀.₃O₁.₃", "formula": "Ba28Ti12O52", "method": "Quenched from the melt with the learned potential PET-MAD, which also gave the vibrations, and relaxed with its cell in r²SCAN (our DFT code). The gap with vibrations is from one snapshot, so its difference from the gap at rest is noisy. A gap is at Γ. It passes over one filled level for every 20 anions, and up to as many empty ones that are spread over fewer than ten atoms. The optical permittivity is from r²SCAN in VASP.", "check_against_measurements": {"summary": "Barriers for holes were compared with 18 photoemission values from three groups, mostly of simple oxides on GaN. A change of insulator within one group's values was 0.63 eV off, against 1.03 eV for predicting no change, but among the metal oxides alone it was hardly better than predicting no change. Barriers for electrons failed the same check (1.6 eV off, no better than no change), and oxynitrides, the interface's own dipole and the other properties are unchecked.", "properties": {"barrier for holes": {"bar": "missed, with an error in a change of 0.63 eV, where 0.5 was allowed and predicting no change gives 1.03", "least_change_taken_as_resolved": "0.65 eV"}}, "failed": {"barrier for electrons": "an error in a change of 1.63 eV, against a bar of 0.50 and 1.60 for predicting no change"}}, "known_limit": "Against 12 measured cases on GaN and SiC, ten of this method's conduction edges were within about 0.8 eV, as often high as low. MgO's was about 3 eV too low, and that of an oxide of Al and Ti 1.5 eV too high. So a change in the barrier for electrons between insulators was no better than predicting none.", "caveats": ["By our own rule, a cell is partly crystallised if its cations' strongest Bragg peak is over half a perfect crystal's. Glassy ones have 0.15 to 0.4 of it, and some lie between.", "The hybrid's gaps of these glasses can miss those of real films by about 2 eV either way. Silica's is 9.9 eV against a measured 8.9 (Afanas'ev and Stesmans, 2000), and MgO's barriers on GaN are 2.3 eV for holes and 0.1 for electrons, against a measured 1.2 and 2.8 (Supardan and colleagues, 2019)."], "quench_ps": 13.8, "partly_crystallised": false, "density_g_cm3": 4.612, "optical_permittivity_zz": 3.326, "gap_ev": {"r2scan": 3.423, "hse06": 4.331, "dielectric_dependent_pbe0": 5.481, "dielectric_dependent_pbe0_with_vibrations": 5.196}, "cations": {"Ba": {"anions_around": 5.607, "median_bond_angstrom": 2.713}, "Ti": {"anions_around": 4.167, "median_bond_angstrom": 1.817}}, "largest_force_left_ev_angstrom": 0.04, "structure_from_learned_potential": {"lattice_angstrom": [[12.377, 0.0, 0.0], [0.0, 12.377, 0.0], [0.0, 0.0, 12.377]], "sites_fractional": [["Ba", 0.6717, 0.7214, 0.1677], ["Ba", 0.4349, 0.6757, 0.9674], ["O", 0.2568, 0.4335, 0.5984], ["O", 0.6687, 0.7128, 0.3996], ["Ba", 0.0825, 0.7466, 0.9958], ["O", 0.4253, 0.3483, 0.1348], ["Ti", 0.2993, 0.4386, 0.0661], ["O", 0.043, 0.1447, 0.1141], ["Ba", 0.2072, 0.14, 0.2578], ["Ti", 0.4551, 0.2589, 0.2465], ["O", 0.2787, 0.4895, 0.2113], ["O", 0.1021, 0.9106, 0.6842], ["Ba", 0.3392, 0.4666, 0.4052], ["Ti", 0.0323, 0.1954, 0.5368], ["O", 0.7298, 0.553, 0.7008], ["O", 0.1386, 0.5544, 0.3619], ["O", 0.8759, 0.5437, 0.4557], ["Ba", 0.7241, 0.1082, 0.6146], ["O", 0.3572, 0.2637, 0.3531], ["O", 0.0986, 0.3782, 0.7537], ["Ti", 0.206, 0.3169, 0.672], ["O", 0.9923, 0.3336, 0.5354], ["O", 0.3994, 0.4671, 0.9562], ["O", 0.4889, 0.5899, 0.508], ["O", 0.6953, 0.9058, 0.6142], ["O", 0.9938, 0.9411, 0.0131], ["O", 0.8888, 0.6708, 0.0938], ["O", 0.3985, 0.9498, 0.65], ["Ti", 0.3337, 0.933, 0.0001], ["O", 0.7012, 0.9192, 0.1773], ["Ba", 0.8342, 0.3731, 0.6776], ["Ba", 0.8831, 0.0118, 0.1959], ["Ti", 0.047, 0.7763, 0.6937], ["Ba", 0.3118, 0.8184, 0.2579], ["Ba", 0.789, 0.7206, 0.589], ["Ba", 0.5557, 0.9036, 0.7616], ["O", 0.1985, 0.5505, 0.0277], ["O", 0.6566, 0.2774, 0.7454], ["O", 0.5894, 0.3177, 0.2939], ["Ti", 0.1479, 0.5586, 0.2143], ["O", 0.7445, 0.2999, 0.4735], ["Ba", 0.929, 0.3408, 0.334], ["Ba", 0.4099, 0.24, 0.938], ["O", 0.7785, 0.4997, 0.2097], ["O", 0.8973, 0.8854, 0.3576], ["O", 0.3095, 0.2753, 0.7615], ["O", 0.6288, 0.6235, 0.9951], ["O", 0.0972, 0.1051, 0.8912], ["O", 0.1481, 0.6733, 0.7216], ["Ba", 0.2494, 0.0475, 0.7508], ["Ba", 0.5361, 0.5047, 0.704], ["O", 0.0383, 0.16, 0.3958], ["O", 0.6922, 0.0581, 0.8364], ["O", 0.1375, 0.7035, 0.1969], ["O", 0.1707, 0.1863, 0.598], ["O", 0.4482, 0.6756, 0.764], ["O", 0.4052, 0.0285, 0.915], ["Ti", 0.5202, 0.6971, 0.4088], ["O", 0.2684, 0.8322, 0.9219], ["Ba", 0.6962, 0.922, 0.3916], ["Ti", 0.8882, 0.5276, 0.1157], ["O", 0.2297, 0.3217, 0.0247], ["Ba", 0.6216, 0.4236, 0.0768], ["Ba", 0.054, 0.9461, 0.4722], ["Ti", 0.094, 0.0454, 0.0229], ["O", 0.434, 0.8645, 0.0811], ["Ti", 0.6791, 0.2207, 0.3691], ["O", 0.4482, 0.1246, 0.1967], ["O", 0.8521, 0.2248, 0.85], ["O", 0.7855, 0.177, 0.2839], ["Ba", 0.0272, 0.3084, 0.9526], ["O", 0.8642, 0.4641, 0.9881], ["Ba", 0.691, 0.4962, 0.4056], ["O", 0.0008, 0.7458, 0.5569], ["Ba", 0.9238, 0.0102, 0.8063], ["O", 0.937, 0.1077, 0.6055], ["O", 0.2352, 0.9697, 0.3689], ["O", 0.6299, 0.2372, 0.9841], ["O", 0.6091, 0.1105, 0.4355], ["Ba", 0.7936, 0.6331, 0.882], ["Ba", 0.4041, 0.0379, 0.4671], ["Ba", 0.2415, 0.5216, 0.8202], ["Ba", 0.3355, 0.7594, 0.624], ["O", 0.2237, 0.9933, 0.0871], ["Ba", 0.062, 0.5328, 0.5559], ["O", 0.9322, 0.7763, 0.7857], ["O", 0.017, 0.482, 0.1813], ["O", 0.4482, 0.823, 0.4307], ["Ti", 0.707, 0.2035, 0.8621], ["Ba", 0.9481, 0.6934, 0.331], ["O", 0.4812, 0.6517, 0.2783], ["Ba", 0.5851, 0.0342, 0.0696]]}, "structure_after_r2scan": {"lattice_angstrom": [[12.147, 0.224, 0.571], [0.224, 12.529, 0.534], [0.571, 0.534, 12.476]], "sites_fractional": [["Ba", 0.6545, 0.7118, 0.1732], ["Ba", 0.4292, 0.6655, 0.9748], ["O", 0.2461, 0.4312, 0.5802], ["O", 0.6598, 0.7093, 0.397], ["Ba", 0.0907, 0.7468, 0.9761], ["O", 0.421, 0.3245, 0.1063], ["Ti", 0.3063, 0.432, 0.0472], ["O", 0.0343, 0.134, 0.1176], ["Ba", 0.201, 0.1264, 0.2472], ["Ti", 0.4356, 0.2539, 0.2384], ["O", 0.3009, 0.4905, 0.1873], ["O", 0.1068, 0.9109, 0.6894], ["Ba", 0.3562, 0.4668, 0.3887], ["Ti", 0.0322, 0.2027, 0.5332], ["O", 0.7564, 0.5498, 0.7115], ["O", 0.167, 0.5761, 0.3437], ["O", 0.8834, 0.5896, 0.4485], ["Ba", 0.7141, 0.1221, 0.6067], ["O", 0.3203, 0.2686, 0.3328], ["O", 0.0759, 0.3731, 0.7439], ["Ti", 0.1954, 0.3163, 0.6619], ["O", 0.9859, 0.3398, 0.5157], ["O", 0.4026, 0.4633, 0.9225], ["O", 0.4914, 0.5847, 0.5341], ["O", 0.7089, 0.9177, 0.6089], ["O", 0.9884, 0.934, 0.0308], ["O", 0.8834, 0.6687, 0.091], ["O", 0.4108, 0.9632, 0.6483], ["Ti", 0.3382, 0.9291, 0.9947], ["O", 0.6878, 0.9072, 0.1884], ["Ba", 0.8594, 0.3674, 0.6979], ["Ba", 0.8573, 0.0164, 0.194], ["Ti", 0.0528, 0.7776, 0.7079], ["Ba", 0.3025, 0.806, 0.2691], ["Ba", 0.8019, 0.7271, 0.5882], ["Ba", 0.5644, 0.9079, 0.7663], ["O", 0.2088, 0.5539, 0.0175], ["O", 0.6598, 0.2776, 0.7547], ["O", 0.5542, 0.3227, 0.292], ["Ti", 0.1667, 0.5661, 0.1979], ["O", 0.7386, 0.2943, 0.4463], ["Ba", 0.9279, 0.3197, 0.3137], ["Ba", 0.4235, 0.2452, 0.9095], ["O", 0.7836, 0.4907, 0.2261], ["O", 0.8885, 0.8933, 0.3624], ["O", 0.295, 0.2744, 0.7534], ["O", 0.6244, 0.5998, 0.0139], ["O", 0.0961, 0.0979, 0.8978], ["O", 0.1563, 0.6829, 0.7606], ["Ba", 0.2529, 0.0512, 0.7514], ["Ba", 0.5533, 0.5201, 0.7315], ["O", 0.0384, 0.158, 0.3993], ["O", 0.7031, 0.0537, 0.841], ["O", 0.153, 0.7099, 0.1668], ["O", 0.1685, 0.1913, 0.594], ["O", 0.4946, 0.7059, 0.7765], ["O", 0.4123, 0.035, 0.9158], ["Ti", 0.5111, 0.6922, 0.4268], ["O", 0.283, 0.847, 0.905], ["Ba", 0.6725, 0.9158, 0.405], ["Ti", 0.8964, 0.5279, 0.126], ["O", 0.2255, 0.3311, 0.0048], ["Ba", 0.649, 0.3985, 0.0886], ["Ba", 0.0336, 0.9483, 0.4799], ["Ti", 0.0894, 0.0334, 0.0309], ["O", 0.4344, 0.8511, 0.0753], ["Ti", 0.6631, 0.2307, 0.3529], ["O", 0.4437, 0.112, 0.228], ["O", 0.8555, 0.2213, 0.8644], ["O", 0.7681, 0.2032, 0.248], ["Ba", 0.0229, 0.2925, 0.9555], ["O", 0.8777, 0.459, 0.0079], ["Ba", 0.7132, 0.5039, 0.4336], ["O", 0.0167, 0.7446, 0.577], ["Ba", 0.9258, 0.0086, 0.8143], ["O", 0.9303, 0.1252, 0.6172], ["O", 0.2217, 0.9603, 0.3703], ["O", 0.6269, 0.2196, 0.9916], ["O", 0.6048, 0.115, 0.4294], ["Ba", 0.7954, 0.6286, 0.8905], ["Ba", 0.3884, 0.0367, 0.4549], ["Ba", 0.2241, 0.4972, 0.8153], ["Ba", 0.3465, 0.775, 0.6571], ["O", 0.2228, 0.9827, 0.0876], ["Ba", 0.0624, 0.5419, 0.5281], ["O", 0.9309, 0.7838, 0.803], ["O", 0.0286, 0.4954, 0.1905], ["O", 0.442, 0.8206, 0.4481], ["Ti", 0.7098, 0.1939, 0.8678], ["Ba", 0.9484, 0.7186, 0.2942], ["O", 0.4646, 0.6498, 0.305], ["Ba", 0.5698, 0.0244, 0.0799]]}, "run_times": ["r²SCAN and HSE06 on the channel's crystal in our DFT code (8 atoms): 8 s on 16 vCPUs (Intel Xeon).", "melt, quench and vibrations of the glass with PET-MAD, 6 runs (92 atoms): 1,592 to 2,067 s each on 4 vCPUs (AMD EPYC).", "r²SCAN relaxation of the glass in our DFT code, 6 runs (92 atoms): 388 to 968 s each on 16 vCPUs (Intel Xeon).", "levels of the glass in our DFT code, once with HSE06 and twice with dielectric-dependent PBE0, 6 runs (92 atoms): 387 to 538 s each on 16 vCPUs (Intel Xeon).", "melt and quench of the insulator on the channel with PET-MAD, 10 runs (272 atoms): 1,308 to 2,145 s each on 16 vCPUs (AMD EPYC).", "r²SCAN relaxation of the stack in our DFT code, 10 runs (368 atoms): 304 to 616 s each on 16 vCPUs (Intel Xeon)."]}